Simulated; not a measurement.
{"formula": "Pt7Zn3", "space_group": "C2/m", "property": "optical response and colour of a metal", "method": {"name": "r²SCAN", "program": "dft", "known_error": "In our tests on 21 metals, its reflectance near 633 nm missed the measured one by 4 percentage points in the median, but by 19 to 28 in copper, TiN and AuAl₂, and in an earlier test by 38 in VN."}, "notes": ["The spectrum is that of independent particles, without local fields or spin–orbit coupling. The free electrons' damping isn't calculated, but taken as 0.1 eV. The transitions between bands are smeared by 0.1 eV, and their lifetimes, which would smooth peaks and dips, are left out.", "A reflectance is a flat surface's at normal incidence, and the colour is that of its mirror reflection in daylight. They and ε are means over polarisations. The film is free-standing and has that mean ε, and the sunlight is AM1.5G. The sphere is far smaller than the wavelength, and a value for a range is a mean over photon energy.", "The lowest plasmon is taken as the first energy at which ε₁ rises through zero with an ε₂ under 2, or under 5 if that zero is sharp. The strongest peak of energy loss can lie far higher. Over 8 eV ε₁ often grazes zero, so the plasmon can be many eV wide, and another zero could have counted. Its energy hasn't been tested against measurement."], "structure": {"cell": {"a": 14.013, "b": 3.935, "c": 5.494, "beta": 104.07}, "sites": [["Pt", "2a", 0, 0, 0], ["Pt", "4i", 0.2026, 0, 0.6108], ["Pt", "4i", 0.3947, 0, 0.1904], ["Pt", "4i", 0.4017, 0, 0.6926], ["Zn", "2c", 0, 0, 0.5], ["Zn", "4i", 0.1966, 0, 0.1065]], "relaxed_in": "r²SCAN", "starting_structure": "a calculated one from the Alexandria database"}, "values": {"unscreened_plasma_energy_of_free_electrons_eV": 3.96, "least_unscreened_plasma_energy_over_polarisations_eV": 3.46, "polarisation_of_plasmon_and_onset": "in the direction in which the crystal conducts best", "lowest_plasmon_eV": 22.94, "interband_onset_eV": null, "reflectance_percent": {"450 nm": 62, "550 nm": 62, "633 nm": 63, "650 nm": 63}, "permittivity_at_633_nm": {"ε1": -5.3, "ε2": 28}, "interband_ε2": {"0.5 eV": 89, "0.75 eV": 71, "1 eV": 59, "1.25 eV": 42, "1.5 eV": 34, "2 eV": 27, "3 eV": 15, "5 eV": 5.5}, "plasmonic_quality_−ε1/ε2_at_633_nm": 0.19, "colour_CIELAB": {"L*": 83, "a*": 0, "b*": 1, "C*": 1}, "sunlight_absorbed_by_an_opaque_piece_percent": 34, "daylight_through_a_10_nm_film_percent": 17, "width_of_hyperbolic_range_eV": 0.0, "absorption_of_a_small_sphere_in_water_um2_per_um3": {"400 to 700 nm": 13, "700 to 1350 nm": 3.8}, "mean_interband_ε2_from_800_to_2500_nm": 57}, "ground_state": {"method": "r²SCAN", "program": "dft", "energy_above_hull_meV_per_atom": 7, "magnetic_order": "none"}, "notes_on_the_results": {"notes": ["The free electrons' plasma energy is 3.96 eV (4.4 at 19° from c, 3.9 along b and 3.5 at 33° from a). The plasmon is given for light polarised in the direction in which the crystal conducts best. That polarisation's ε₁ first rises through zero at 1.82 eV, but with an ε₂ of 26 that is too damped to count as a plasmon. The lowest zero that is sharp, or has little loss, is the plasmon at 22.94 eV.", "For light polarised in the direction in which the crystal conducts best, the ε₂ of the transitions between bands is already over 1 at 0.3 eV, the lowest energy that is looked at, so no onset is given. A clear window, in which it stays under 1 just above the plasmon, is looked for only where the plasmon lies under 5 eV.", "At 633 nm, by axis, ε is −12 + 25i at 50° from a, −5.3 + 29i along b and 1.2 + 28i at 36° from c. Depending on the polarisation, the reflectance runs from 58 to 67%, a contrast of 9 points.", "The absorption of a small sphere of it in water has no strong, clear peak between 0.5 and 5 eV, but rises to 76 μm² per μm³ by 5 eV. The sphere's plasmon needs ε₁ near −3.5 and a small ε₂.", "From 5.50 eV to 6.23 eV, ε₁ is negative for one polarisation and positive for another, and that is the widest of several such stretches. But to count as hyperbolic it has to be larger in size than ε₂ in both, and no such range is 0.05 eV wide. Within that stretch it comes nearest at 5.94 eV, where ε is −0.49 + 5.6i at 18° from c and 0.47 + 5.4i at 32° from a."]}, "run_times": {"this_property": ["r²SCAN single point with independent-particle optics (10 atoms, 450 k-points, 164 bands, k·p interpolation between the k-points): 72 s on 16 vCPUs (AMD EPYC)."]}}